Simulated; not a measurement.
{"material": "C49-TiSi₂ on diamond(001)", "family": "contacts to diamond", "design": {"semiconductor": "diamond", "face": "(001)", "contact": "C49-TiSi2", "termination": null}, "name": "C49-TiSi₂ on diamond(001)", "semiconductor": "diamond", "semiconductor_face": "(001)", "contact": "C49-TiSi2", "contact_structure": "C49", "contact_space_group": "Cmcm", "spin": "none, so any magnetic order is left out", "terminating_element": null, "segregated_element": null, "method": "Periodic cells of alternating semiconductor and contact, each with two interfaces and its own orientation of the contact, which takes the strain. The learned potential PET-MAD chose each cell's endings and arrangement. Our DFT code then relaxed all but the semiconductor's middle in r²SCAN (PAW, 480 eV). A barrier joins r²SCAN's Fermi level to the bulk's HSE06 band edges through the electrostatic potential in that middle, with spin–orbit coupling in the valence edge. It and the interface energy are means of the cell's two interfaces. The interface energy is against the bulk semiconductor and the strained contact, whose strain energy is the learned potential's, at the chemical potentials given, which are in the middle of any range that is left free, and against the pure element for any added atoms. That with no reservoir has each cell at the potentials that favour it least, of those that the two crystals allow. A relaxation has settled once its forces are under 0.12 eV/Å and the next step promises under 0.03 eV, or once they are under 0.35 eV/Å and two steps have gained under 0.03 eV.", "check_against_measurements": {"summary": "This method failed its comparison with measurements on such contacts. Against published hole barriers of 38 contacts on bare or terminated diamond, it was 0.62 eV off (root mean square), and 0.31 eV too high on average. The difference between two contacts or terminations was 0.66 eV off, which ties with the 0.67 eV of predicting none. Compounds and interface energies are unchecked. That comparison came before terminated faces were made to keep their order, and a rerun of most of those cases was no better. The calculated gap is 5.30 eV, against a measured 5.47 (as quoted by Baumann and Nemanich, Journal of Applied Physics 83, 2072, 1998). So these values are this method's, and aren't known to be a real contact's.", "properties": {}}, "notes": ["with one cell, the barrier is that of the arrangement found, and another search could give a different one", "every interface is clean and at 0 K; the search lets the outer 3 to 4 Å of each crystal mix, which for a reactive metal can take up most or all of the contact, as that may be only 11 Å thick", "the search is short and can miss the lowest arrangement, and the barriers have no image lowering or band bending", "the k-mesh is shifted to leave out the zone's centre, so states at a band's very edge aren't sampled; a negative barrier means that the Fermi level lies in the band, and its size is rough", "VASP supplied the band edges' small steps from the k-mesh to the true extrema, and the spin–orbit shift"], "electron_barrier_eV": 3.8, "hole_barrier_eV": 1.5, "hse06_band_gap_eV": 5.3, "interface_energy_J_per_m2": 3.32, "interface_energy_with_no_reservoir_J_per_m2": 3.32, "values_are": "means over the cells", "cells_without_a_result": 0, "barrier_standard_error_eV": 0.23, "barrier_standard_error_is": "from the difference between a cell's two interfaces", "chemical_potentials_against_the_elements_eV": {"C": 0.0, "Ti": -0.83, "Si": -0.41}, "cells": [{"contact_face": "(010)", "contact_strains_percent": [1.0, -0.1], "area_angstrom2": 25.4, "formula": "C80Si20Ti10", "electron_barrier_eV": 3.8, "hole_barrier_eV": 1.5, "interface_energy_J_per_m2": 3.32, "rough_electron_barriers_at_the_semiconductors_upper_and_lower_faces_from_the_field_in_its_middle_eV": [3.56, 4.03], "k_mesh": [6, 6, 1], "largest_force_eV_per_angstrom": 0.224, "relaxation_settled": true, "thickest_mixed_layer_angstrom": 0.0, "contact_atoms": 30, "contact_atoms_over_3.6_angstrom_from_the_semiconductors": 20, "structure_from_the_learned_potential": {"lattice_angstrom": [[5.035, 0.0, 0.0], [0.0, 5.035, 0.0], [-1.211, 0.007, 35.654]], "species": ["Si", "Si", "Ti", "Ti", "Si", "Si", "Si", "Si", "C", "C", "C", "C", "C", "C", "C", "C", "C", "C", "C", "C", "C", "C", "C", "C", "C", "C", "C", "C", "C", "C", "C", "C", "C", "C", "C", "C", "C", "C", "C", "C", "C", "C", "C", "C", "C", "C", "C", "C", "C", "C", "C", "C", "C", "C", "C", "C", "C", "C", "C", "C", "C", "C", "C", "C", "C", "C", "C", "C", "C", "C", "C", "C", "C", "C", "C", "C", "C", "C", "C", "C", "C", "C", "C", "C", "C", "C", "C", "C", "Ti", "Ti", "Si", "Si", "Si", "Si", "Ti", "Ti", "Si", "Si", "Si", "Si", "Ti", "Ti", "Si", "Si", "Si", "Si", "Ti", "Ti", "Si", "Si"], "cartesian_positions_angstrom": [[0.006, 5.031, -13.295], [2.522, 2.512, -13.278], [2.524, 5.028, -12.583], [0.002, 2.516, -12.559], [1.323, 3.724, -10.707], [3.72, 3.732, -10.701], [3.704, 1.315, -10.704], [1.311, 1.299, -10.707], [0.835, 3.771, -8.844], [4.217, 3.767, -8.841], [0.831, 1.244, -8.848], [4.214, 1.244, -8.847], [3.877, 2.502, -8.021], [1.176, -0.008, -8.024], [1.175, 2.507, -8.024], [3.872, -0.01, -8.029], [2.524, 2.506, -7.214], [2.524, 5.027, -7.215], [5.046, 2.515, -7.034], [5.041, 5.04, -7.038], [2.523, 3.767, -6.286], [2.526, 1.247, -6.287], [5.038, 3.778, -6.179], [5.036, 1.258, -6.174], [3.766, 3.776, -5.335], [1.276, 3.777, -5.342], [1.278, 1.259, -5.341], [3.765, 1.256, -5.336], [1.272, 2.521, -4.448], [3.763, 2.516, -4.447], [3.764, 5.035, -4.445], [1.271, 5.033, -4.449], [2.518, 2.518, -3.561], [2.518, 0.0, -3.561], [0.0, 2.518, -3.561], [0.0, 0.0, -3.561], [2.518, 3.777, -2.67], [2.518, 1.259, -2.67], [0.0, 3.777, -2.67], [0.0, 1.259, -2.67], [3.777, 1.259, -1.78], [3.777, 3.777, -1.78], [1.259, 1.259, -1.78], [1.259, 3.777, -1.78], [3.777, 2.518, -0.89], [3.777, 5.036, -0.89], [1.259, 2.518, -0.89], [1.259, 5.036, -0.89], [0.0, 0.0, 0.0], [0.0, 2.518, 0.0], [2.518, 0.0, 0.0], [2.518, 2.518, 0.0], [0.0, 1.259, 0.89], [0.0, 3.777, 0.89], [2.518, 1.259, 0.89], [2.518, 3.777, 0.89], [1.259, 3.777, 1.78], [1.259, 1.259, 1.78], [3.777, 3.777, 1.78], [3.777, 1.259, 1.78], [1.259, 0.0, 2.67], [1.259, 2.518, 2.67], [3.777, 0.0, 2.67], [3.777, 2.518, 2.67], [2.518, 2.518, 3.561], [2.518, 0.0, 3.561], [5.036, 2.518, 3.561], [5.036, 0.0, 3.561], [5.029, 3.776, 4.452], [2.524, 3.772, 4.452], [2.522, 1.263, 4.447], [5.032, 1.26, 4.448], [1.258, 3.766, 5.302], [1.26, 1.248, 5.301], [3.778, 1.26, 5.389], [3.776, 3.776, 5.393], [1.259, 5.025, 6.152], [1.256, 2.508, 6.151], [3.768, 2.518, 6.311], [3.776, -0.001, 6.31], [0.074, 5.023, 7.137], [2.439, -0.003, 7.14], [0.082, 2.508, 7.154], [2.425, 2.52, 7.157], [0.372, 1.252, 7.975], [2.131, 1.267, 7.974], [0.369, 3.762, 7.979], [2.135, 3.765, 7.972], [3.829, 2.513, 9.368], [1.311, 5.028, 9.495], [0.038, 3.761, 11.468], [2.589, 1.264, 11.468], [2.587, 3.762, 11.476], [0.042, 1.267, 11.475], [3.831, -0.003, 13.462], [1.314, 2.515, 13.462], [3.83, 2.515, 14.071], [1.312, -0.002, 14.057], [2.569, 1.257, 15.649], [0.055, 3.777, 15.649], [2.571, 3.776, 16.259], [0.052, 1.258, 16.259], [1.313, 2.519, 18.228], [3.831, 0.001, 18.227], [3.831, 2.52, 18.246], [1.314, 0.003, 18.247], [2.571, 1.261, 20.224], [0.056, 3.775, 20.223], [2.57, 3.775, 20.802], [0.055, 1.262, 20.801]]}, "structure_relaxed_in_r2scan": {"lattice_angstrom": [[5.035, 0.0, 0.0], [0.0, 5.035, 0.0], [-1.251, 0.007, 35.633]], "species": ["Si", "Si", "Ti", "Ti", "Si", "Si", "Si", "Si", "C", "C", "C", "C", "C", "C", "C", "C", "C", "C", "C", "C", "C", "C", "C", "C", "C", "C", "C", "C", "C", "C", "C", "C", "C", "C", "C", "C", "C", "C", "C", "C", "C", "C", "C", "C", "C", "C", "C", "C", "C", "C", "C", "C", "C", "C", "C", "C", "C", "C", "C", "C", "C", "C", "C", "C", "C", "C", "C", "C", "C", "C", "C", "C", "C", "C", "C", "C", "C", "C", "C", "C", "C", "C", "C", "C", "C", "C", "C", "C", "Ti", "Ti", "Si", "Si", "Si", "Si", "Ti", "Ti", "Si", "Si", "Si", "Si", "Ti", "Ti", "Si", "Si", "Si", "Si", "Ti", "Ti", "Si", "Si"], "cartesian_positions_angstrom": [[-0.0, 5.029, -13.301], [2.518, 2.511, -13.306], [2.517, 5.028, -12.644], [0.0, 2.512, -12.617], [1.298, 3.745, -10.721], [3.737, 3.746, -10.715], [3.736, 1.279, -10.724], [1.298, 1.277, -10.715], [0.823, 3.774, -8.84], [4.209, 3.776, -8.839], [0.817, 1.254, -8.84], [4.203, 1.251, -8.844], [3.858, 2.512, -8.028], [1.162, -0.003, -8.024], [1.163, 2.512, -8.026], [3.855, -0.002, -8.025], [2.512, 2.511, -7.218], [2.51, 5.035, -7.213], [5.026, 2.513, -7.032], [5.025, 5.032, -7.03], [2.512, 3.77, -6.289], [2.514, 1.257, -6.282], [5.03, 3.771, -6.179], [5.03, 1.255, -6.178], [3.757, 3.777, -5.345], [1.267, 3.776, -5.345], [1.267, 1.255, -5.339], [3.76, 1.256, -5.338], [1.272, 2.518, -4.454], [3.763, 2.519, -4.454], [3.763, 5.032, -4.452], [1.272, 5.03, -4.45], [2.518, 2.518, -3.561], [2.518, 0.0, -3.561], [0.0, 2.518, -3.561], [0.0, 0.0, -3.561], [2.518, 3.777, -2.67], [2.518, 1.259, -2.67], [0.0, 3.777, -2.67], [0.0, 1.259, -2.67], [3.777, 1.259, -1.78], [3.777, 3.777, -1.78], [1.259, 1.259, -1.78], [1.259, 3.777, -1.78], [3.777, 2.518, -0.89], [3.777, 5.036, -0.89], [1.259, 2.518, -0.89], [1.259, 5.036, -0.89], [0.0, 0.0, 0.0], [0.0, 2.518, 0.0], [2.518, 0.0, 0.0], [2.518, 2.518, 0.0], [0.0, 1.259, 0.89], [0.0, 3.777, 0.89], [2.518, 1.259, 0.89], [2.518, 3.777, 0.89], [1.259, 3.777, 1.78], [1.259, 1.259, 1.78], [3.777, 3.777, 1.78], [3.777, 1.259, 1.78], [1.259, 0.0, 2.67], [1.259, 2.518, 2.67], [3.777, 0.0, 2.67], [3.777, 2.518, 2.67], [2.518, 2.518, 3.561], [2.518, 0.0, 3.561], [5.036, 2.518, 3.561], [5.036, 0.0, 3.561], [5.028, 3.778, 4.449], [2.525, 3.777, 4.449], [2.53, 1.258, 4.451], [5.027, 1.257, 4.454], [1.259, 3.78, 5.298], [1.262, 1.258, 5.297], [3.776, 1.259, 5.392], [3.777, 3.779, 5.387], [1.26, 5.037, 6.16], [1.264, 2.518, 6.138], [3.777, 2.52, 6.31], [3.778, 0.0, 6.317], [0.076, 5.032, 7.144], [2.444, 0.006, 7.141], [0.095, 2.518, 7.138], [2.427, 2.519, 7.14], [0.39, 1.267, 7.971], [2.126, 1.272, 7.973], [0.394, 3.765, 7.974], [2.13, 3.771, 7.97], [3.786, 2.518, 9.353], [1.267, 5.036, 9.488], [-0.002, 3.768, 11.43], [2.535, 1.269, 11.43], [2.538, 3.768, 11.419], [-0.005, 1.269, 11.419], [3.784, 0.001, 13.436], [1.266, 2.518, 13.446], [3.784, 2.518, 14.027], [1.266, 0.001, 14.01], [2.523, 1.258, 15.602], [0.01, 3.779, 15.602], [2.526, 3.779, 16.206], [0.007, 1.257, 16.206], [1.267, 2.518, 18.185], [3.785, 0.0, 18.186], [3.785, 2.518, 18.186], [1.267, 0.0, 18.186], [2.526, 1.262, 20.168], [0.008, 3.774, 20.168], [2.526, 3.779, 20.745], [0.008, 1.257, 20.745]]}}], "run_times": ["structure search with the learned potential PET-MAD (110 atoms): 592 s on 16 vCPUs (AMD EPYC).", "r²SCAN relaxation in our DFT code (110 atoms): 315 s on 16 vCPUs (Intel Xeon).", "r²SCAN single point in our DFT code (110 atoms): 355 s on 16 vCPUs (Intel Xeon)."]}